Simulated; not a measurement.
{"formula": "MgPd2CuGa2", "space_group": "P-3m1", "property": "orbital make-up of the electronic states", "method": {"name": "r²SCAN, with Löwdin's projections of the states", "program": "our DFT code", "known_error": "In our tests on 61 crystals, our DFT code and VASP agreed within 0.05 eV on a centre and 1 point on a share nine times in ten, but another choice of orbitals often changes a share by 10 to 60% of itself, and typically moves a centre by 0.1 eV, or by 0.3 for an early metal's d and 0.7 for a metal's p."}, "notes": ["Our DFT code projects the states on free atoms' orbitals, made orthogonal by Löwdin's method, and our own script averages over energy, so counts and shares are approximate.", "A shell's centre is the mean energy of the middle 80% of its filled states, over all its element's atoms, and its marks are the means around their 10% and 90% points. Its count includes its share of the bonds, so a formally empty shell has one too.", "Energies are from the Fermi level, and states are counted down to −12 eV, or −17 for Ga 4s and Ga 4p. A shell may have gaps between its marks, so its centre is a mean and needn't be a level. Weight in a distant band can pull a mark far out, and the centre too.", "Densities of states are of both spins, and are converged to about 5%, except beside narrow peaks and in dips. Those at the Fermi level are averaged over about 0.1 eV, so beside a steep edge they take in its tail.", "The rest of the states lies in shells that aren't named, such as most elements' outer s, or in no orbital, as between the atoms. Most metals' empty p shells aren't projected on, so their neighbours' counts and shares take in part of that weight."], "values": {"filled_shells": {"Pd 4d": {"electrons_per_atom": 9.4, "centre_eV": -3.71, "lower_mark_eV": -5.3, "upper_mark_eV": -2.1}, "Cu 3d": {"electrons_per_atom": 9.8, "centre_eV": -3.33, "lower_mark_eV": -4.4, "upper_mark_eV": -2.5}, "Ga 4s": {"electrons_per_atom": 1.2, "centre_eV": -7.24, "lower_mark_eV": -9.5, "upper_mark_eV": -1.9}, "Ga 4p": {"electrons_per_atom": 2.5, "centre_eV": -3.69, "lower_mark_eV": -7.2, "upper_mark_eV": -0.6}}, "states_at_the_fermi_level_per_eV_per_atom": 0.28, "mean_states_per_eV_per_atom_in_ranges_from_the_fermi_level": {"−1.5 to 0 eV": 0.41, "−0.3 to 0 eV": 0.32, "0 to 0.3 eV": 0.26, "0 to 1.5 eV": 0.22}, "shares_at_the_fermi_level_percent": {"Ga 4p": 44, "Pd 4d": 22, "Ga 4s": 10, "Cu 3d": 5, "the rest": 18}, "states_at_the_fermi_level_per_eV_per_atom_of_its_element": {"Pd 4d": 0.19, "Cu 3d": 0.089, "Ga 4s": 0.084, "Ga 4p": 0.37}}, "structure": {"cell": {"a": 4.34, "c": 5.351}, "sites": [["Mg", "1a", 0, 0, 0], ["Pd", "2d", "1/3", "2/3", 0.2055], ["Cu", "1b", 0, 0, 0.5], ["Ga", "2d", "1/3", "2/3", 0.6872]], "relaxed_in": "r²SCAN", "starting_structure": "a calculated one from the Alexandria database"}, "ground_state": {"method": "r²SCAN", "program": "our DFT code", "energy_above_hull_meV_per_atom": 38, "magnetic_order": "none"}, "notes_on_the_results": {"notes": ["Within 1.5 eV of the Fermi level the density of states, per eV and atom and averaged over about 0.1 eV, is highest (0.59) at −1.35 eV. It stays above half of that from −1.53 to −0.03 eV, which reaches beyond those 1.5 eV. Within 1.5 eV of the Fermi level it is lowest (0.19) at +1.45 eV."]}, "run_times": {"this_property": ["Our DFT code, r²SCAN single point with density of states (6 atoms, 700 k-points, 3,888-point k-mesh for the density of states): 12 s on 16 vCPUs (AMD EPYC)."]}}